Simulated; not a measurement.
{"formula": "AgCrTiSe4", "space_group": "Ima2", "property": "electric field gradients and quadrupole couplings", "method": {"name": "r²SCAN", "program": "dft", "known_error": "In our tests on 74 crystals, none a known magnet or with a U, 83 quadrupole couplings lay typically 10% from the measured ones, but small ones can be far off, and in four salts with nearly degenerate d orbitals Fe's Mössbauer splittings were mostly 1.6 to 3 times too large."}, "notes": ["The gradients are for atoms at rest. Vzz is the tensor's principal value of largest size. A coupling is the size of eQVzz/h, for the isotope's tabulated quadrupole moment Q (Stone, IAEA, INDC(NDS)-0833, 2021). A site's number counts its element's sites in the structure's order.", "The gradients are those of the magnetic state, whose order, uneven filling of the orbitals or slight distortion can give a site a gradient or an asymmetry that the structure's symmetry forbids. Where it makes a site's atoms differ, the largest is given. An NQR line leaves out the hyperfine field of that order, which would split it.", "The remaining notes are on the crystal's structure and ground state.", "r²SCAN can choose the wrong magnetic order, or give one to a crystal that really has none."], "caution": "Some of these results are doubtful; see the notes after them.", "values": {"sites": {"Ag": {"Vzz_1e21_V_per_m2": -1.9, "asymmetry": 0.11}, "Cr": {"Vzz_1e21_V_per_m2": -0.89, "asymmetry": 0.31, "isotope": "53Cr", "quadrupole_coupling_size_MHz": 3.25, "highest_NQR_line_MHz": 1.65}, "Ti": {"Vzz_1e21_V_per_m2": 1.24, "asymmetry": 0.88, "Vzz_axis": "at 50° to its shortest bond (to Se)", "isotope": "49Ti", "quadrupole_coupling_size_MHz": 7.4, "highest_NQR_line_MHz": 1.45}, "Se1": {"Vzz_1e21_V_per_m2": -5.53, "asymmetry": 0.4}, "Se2": {"Vzz_1e21_V_per_m2": -4.15, "asymmetry": 0.39}, "Se3": {"Vzz_1e21_V_per_m2": -3.96, "asymmetry": 0.82}}}, "structure": {"cell": {"a": 7.717, "b": 10.744, "c": 7.555}, "sites": [["Ag", "4b", 0.25, 0.1236, 0], ["Cr", "4a", 0, 0, 0.4944], ["Ti", "4b", 0.25, 0.746, 0.2248], ["Se", "4b", 0.25, 0.5104, 0.2183], ["Se", "4b", 0.25, 0.5143, 0.7736], ["Se", "8c", 0.0214, 0.7386, 0.9888]], "relaxed_in": "r²SCAN", "starting_structure": "a calculated one, made by putting other elements into a structure from the Materials Project or the Crystallography Open Database and relaxing it with the learned potential PET-OMat"}, "ground_state": {"method": "r²SCAN", "program": "dft", "energy_above_hull_meV_per_atom": 12, "magnetic_order": "antiferromagnetic"}, "notes_on_the_results": {"notes": ["Where the asymmetry is near 1, Vzz's sign and axis say little.", "The remaining notes are on the crystal's structure and ground state.", "Calculated moments can open a gap as narrow as this crystal's in one that is really a metal, as r²SCAN's do in TaSe₂, though a real gap may also be wider."]}, "run_times": {"this_property": ["r²SCAN single point with electric field gradients (28 atoms, 64 k-points, spin-polarised): 2.7 min on 16 vCPUs (AMD EPYC)."]}}